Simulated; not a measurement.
{"title": "A matched pair for the selective deposition of Mo: MoO₂Cl₂, with pyridine as the inhibitor, on Cu(111) and on HfO₂", "precursor": "MoO₂Cl₂ [dichlorodioxomolybdenum]", "inhibitor": "pyridine", "co-reactant": "H₂ [hydrogen]", "series": ["Selective deposition: MoO₂Cl₂ [dichlorodioxomolybdenum], after pyridine, on two surfaces. The first is each member in turn, and the second is amorphous HfO₂ with 6.7 OH per nm²", "Selective deposition: each precursor, after pyridine, on two surfaces. The first is bare Cu(111), and the second is amorphous HfO₂ with 6.7 OH per nm²", "Selective deposition: MoO₂Cl₂ [dichlorodioxomolybdenum], after each inhibitor, on two surfaces. The first is bare Cu(111), and the second is amorphous HfO₂ with 6.7 OH per nm²"], "method": "Plane-wave PAW DFT, on periodic slabs. Learned potentials quenched any glass and proposed the poses and paths, and r²SCAN+rVV10 refined the lowest, so it gives the structures, bond lengths and charges. The other functionals' energies are single points on those structures, with hybrids only where the slab has a gap. A lower pose or path may exist, and only a few sorts of first reaction were searched. On a layer those were up to three sorts at what is left of the surface, and one attack on the inhibitor.", "known_errors": "Such calculations failed our test of whether they predict a measured selectivity. A kinetic rule, which we fixed beforehand, turned their energies into a call of growth on one surface, on the other, or with no selectivity. It was right for 22 of 50 published cases (44%), where always saying “no selectivity” is right for 25. Of the 25 selective cases it got 6 and had 3 backwards, and it called 9 of the other 25 selective. Where all the functionals agreed it was right for 19 of 38. On 24 further cases it got 11, as does that same guess. This tests the slabs, the energies and that rule together, and says nothing of any one energy's accuracy. The simpler comparisons of rates that are given here weren't tested themselves, and neither they nor the methods' agreement should be read as a forecast of whether or where a film grows. Each surface is one small, ideal patch, which is taken to stay as it is. A rate is that of the most reactive site that was found, however scarce, so a face with few such sites can seem as reactive as one with many. Steps, grain boundaries, dirt, later reactions, the precursor's decomposition in the gas and the growth of nuclei are left out, so a ratio of first steps' rates isn't a film's selectivity. This method's transition states missed our check against measurements: r²SCAN+rVV10 put 18 of 19, mostly of small molecules on silicon and metals, lower against the gas than experiments do, and was off by 0.38 eV on average (76% of their mean size, or 3.7 decades in a rate at 250 °C), and rev-vdW-DF2 by 0.30 eV (59%). A second check judged r²SCAN+rVV10's mean errors by pass marks that we fixed beforehand. Its measurements are mostly of small molecules, and its desorptions mostly of weakly bound ones, near 200 K. The 55 free-energy barriers to desorption from metals were 22% off, mostly too high, which passes, but is no better than guessing one value for all (rev-vdW-DF2 was 30% off, mostly too low, and misses). Without Au and Ag r²SCAN+rVV10's error is 32%, which would miss. The 31 on bare oxides and graphite were 18% off, which passes (rev-vdW-DF2 was 29% off, and misses). The 20 prefactors of desorption were 1.5 decades off, mostly too high, which only just passes, but is no better than guessing one value for all. The 16 free-energy barriers to a first reaction on metals were 26% off, mostly too low, which misses (rev-vdW-DF2 was 26% off, mostly too low, and misses). The 14 free-energy barriers to a layer's decomposition on metals were 51% off, mostly too high, which misses, and is no better than guessing one value for all (rev-vdW-DF2 was 50% off, and misses). The worst was four times too high, in a perfect layer that left its fragments no free site, and 3 more layers gave no value. The 10 chances that a precursor reacts at a collision were 4.2 decades off, too high in 8, which misses, and is no better than guessing one value for all (rev-vdW-DF2 was 4.0 decades off, too high in 8, and misses). About half of those references are our estimates from the dose that saturates a face, whereas the calculation is for its best site. The 12 chances that H₂ or CH₄ reacts at a collision with a metal were 1.6 decades off, too high in 12, which passes (rev-vdW-DF2 was 1.0 decades off, too high in 10, and passes). The 43 full layers' densities were 27% off, which misses. On metals the outcome was right for 42 of 43 molecules that react on heating, and 18 of 27 that leave whole, which misses. Another 5 of its slowest cases hadn't ended. No rate was checked for a precursor of Mo, Ru or Hf, on a native oxide, or for any precursor on a layer.", "definitions": "Energies are electronic ones, in eV, with no zero-point term. A binding energy, a top and a reaction energy count from the surface and the molecule apart, and are negative where they lie lower. A reaction's top is its highest saddle, or what stands in for one, and its products may lie higher still. Its barrier is that top above the whole molecule's bound state, as it's given. No barrier was searched between that state and the gas or a path's start, so the desorption barrier is taken as the binding's size. A reaction's values are those of the site where its path was followed, and its product may lie lower at another. A table of the fastest reaction's rates takes each method's own fastest at each temperature. But on a layer each reaction's way in from the gas was followed too, and gives the top where it's the harder step. A layer's loss counts from the intact layer, with any co-reactant apart. It's that of one of the better-held molecules, so a weaker one may go sooner, and the last ones later. A method that has no value for it is given r²SCAN+rVV10's in the fates. Those and the uptakes are a freshly dosed layer's, before any co-reactant. A star marks what is bound to the surface, and ·H a molecule or ligand that has taken up a hydrogen.", "rates": {"about": "Rates are by transition-state theory, from each named method's energies on r²SCAN+rVV10's structures, with a value for each temperature. The spread is the range of the methods' logarithms. rev-vdW-DF2 and optB88-vdW are close kin, so their agreement shows little. Gases are ideal, with their translation, rigid rotation, symmetry number and spin. Calculated vibrations are r²SCAN+rVV10's harmonic ones, of the whole molecule and of the surface's light atoms that it engages. A small imaginary one counts as real, and any under 50 cm⁻¹ is raised to that. Vibrations from the clean face are r²SCAN+rVV10's harmonic ones for the same sort of state without the inhibitor, so they leave out any entropy that crowding takes. Estimated vibrations come from a rule of ours, which turns a gas's rigid motions into soft vibrations and is fitted to calculated ones, so their prefactors are only typical ones. On 919 calculated states, most of them outside that fit, it misses the free energy's thermal part by 12% on average (about 13-fold in a rate at 280 °C), and by far more with bulky ligands, so it's shifted to match a like calculated state where there is one. Every site is taken to cover 0.2 nm², to match the calculated one, to ignore its neighbours and to trap each molecule that strikes it while it's empty. Desorption follows from that by detailed balance. “At once” marks a constant over kT/h, about 10¹³ s⁻¹, where this theory fails and no spread is given. A reaction's rate is how fast an unreacted site is converted for good, if that were its only reaction. A product can fall back until its by-product leaves, or until a further step uses it up, which is assumed to take a second. Only the time that a site spends unreacted is counted, so a rate can exceed that step's. A layer's group that leaves as a molecule counts as lost only once it's in the gas. An H atom that splits off an arriving molecule on a metal is assumed not to return. The rate includes the wait for a molecule, so it can't exceed the collisions, and methods that all reach that limit may still differ on the barrier. Tunnelling, other conformers and a weakly bound molecule's free gliding are left out, so the spread isn't the whole error. These are single steps on an ideal face, and not rates of growth.", "celsius": [250, 400, 550], "pressures_Pa": {"precursor": 10, "inhibitor": 100, "co-reactant": 100}}, "surfaces": {"Cu(111)": {"is": "bare Cu(111)", "work_function_eV": {"r²SCAN+rVV10": 4.93}}, "HfO₂": {"is": "amorphous HfO₂ with 6.7 OH per nm²", "note": "This is one patch of 1.2 nm² of one glass, whose sites differ from each other and from other patches'.", "slab's_band_edges_from_the_vacuum_eV": {"r²SCAN+rVV10": {"highest_filled": -5.69, "lowest_empty": -1.4}, "HSE06-D3(BJ)": {"highest_filled": -6.39, "lowest_empty": -1.07}}}}, "precursor_on_the_clean_surfaces": {"Cu(111)": {"cell": "0.88 nm², 64 atoms before the gas, 4×4 k-points and 540 eV", "whole_molecule": {"held_by": "3 bonds between its Mo and the face's Cu, 2 bonds between its O and the face's Cu and 3 bonds between its Cl and the face's Cu", "shortest_distances_Å": {"its Mo to the face's Cu": 2.62, "its O to the face's Cu": 2.05, "its Cl to the face's Cu": 2.49}, "its_most_stretched_bond": "Mo–Cl, by 16%", "bader_charge_of_the_bound_molecule_e": -0.77, "binding_energy_eV": {"r²SCAN+rVV10": -1.45, "rev-vdW-DF2": -0.88, "optB88-vdW": -0.93, "spread": "0.57 eV (39%)"}, "vibrations": "calculated", "desorption": {"log10_prefactor_per_second_at_400_C": 16.4, "log10_rate_constant_per_second": {"r²SCAN+rVV10": [3.7, 6.5, 8.3], "rev-vdW-DF2": [9.2, 10.8, 11.8], "optB88-vdW": [8.7, 10.4, 11.5], "spread": [5.5, 4.3, 3.5]}}}, "fastest_reaction_by_r²SCAN+rVV10_at_400_C": {"equation": "MoO₂Cl₂ → MoO₂Cl* + Cl* (one of its paths)", "doubts": ["Some of these results are doubtful; see the notes after them."], "sort": "a reaction in which its Mo–Cl bond parts", "lengths_at_its_top_Å": {"Mo–Cl, parting": 3.19}, "bader_charge_of_the_gas's_atoms_at_its_end_e": -0.9, "barrier_eV": {"r²SCAN+rVV10": 0.08, "rev-vdW-DF2": 0.12, "optB88-vdW": 0.13, "spread": "0.05 eV"}, "reaction_energy_eV": {"r²SCAN+rVV10": -1.91, "rev-vdW-DF2": -1.23, "optB88-vdW": -1.27, "spread": "0.68 eV (36%)"}, "vibrations": "calculated", "log10_prefactor_per_second_at_400_C": 12.2, "notes_on_the_results": {"doubts": ["By r²SCAN+rVV10 at 400 °C its product mostly falls back, so its rate rests on the assumed further step, and would be higher if that is quicker, as when its parts move apart on the metal or one of them desorbs.", "Its reaction energy is that of a lower form of the product, to which no way was calculated."]}}, "log10_rate_of_the_fastest_reaction_per_site_per_second": {"r²SCAN+rVV10": [3.8, 0.8, -1.6], "rev-vdW-DF2": [-1.8, -4.3, -5.8], "optB88-vdW": [-1.5, -4.0, -5.6], "spread": [5.6, 5.1, 4.2]}, "other_reactions": [{"equation": "MoO₂Cl₂ → MoO₂Cl* + Cl* (one of its paths)", "doubts": ["Some of these results are doubtful; see the notes after them."], "r²SCAN+rVV10": {"reaction_energy_eV": -1.89}, "notes_on_the_results": {"doubts": ["At 400 °C its product mostly falls back.", "Its reaction energy is that of a lower form of the product, to which no way was calculated."]}}]}, "HfO₂": {"cell": "1.19 nm², 105 atoms before the gas, 1×1 k-points and 540 eV", "doubts": ["Some of these results are doubtful; see the notes after them."], "whole_molecule": {"held_by": "2 bonds between its Mo and the face's O, 1 bond between its O and the face's Hf, 1 hydrogen bond between its Cl and the face's H and 1 hydrogen bond between its O and the face's H", "shortest_distances_Å": {"its Mo to the face's O": 2.07, "its O to the face's Hf": 2.21, "its Cl to the face's H": 2.14}, "its_most_stretched_bond": "Mo–Cl, by 9%", "bader_charge_of_the_bound_molecule_e": -0.22, "binding_energy_eV": {"r²SCAN+rVV10": -1.92, "rev-vdW-DF2": -1.5, "optB88-vdW": -1.7, "HSE06-D3(BJ)": -1.88, "ωB97M-V": -1.86, "spread": "0.42 eV (22%)"}, "vibrations": "calculated", "desorption": {"log10_prefactor_per_second_at_400_C": 18.1, "log10_rate_constant_per_second": {"r²SCAN+rVV10": [0.8, 4.7, 7.1], "rev-vdW-DF2": [4.8, 7.8, 9.7], "optB88-vdW": [3.0, 6.4, 8.5], "HSE06-D3(BJ)": [1.3, 5.0, 7.4], "ωB97M-V": [1.4, 5.1, 7.5], "spread": [4.0, 3.1, 2.6]}}}, "fastest_reaction_by_r²SCAN+rVV10_at_400_C": {"equation": "O–H* + MoO₂Cl₂ → O–MoO₂Cl* + HCl", "doubts": ["Some of these results are doubtful; see the notes after them."], "sort": "exchange of its Cl with the face's O–H", "lengths_at_its_top_Å": {"O–H, parting": 1.37, "H–Cl, forming": 1.44, "Mo–O, forming": 1.89}, "barrier_eV": {"r²SCAN+rVV10": 0.59, "rev-vdW-DF2": 0.48, "optB88-vdW": 0.54, "HSE06-D3(BJ)": 0.46, "ωB97M-V": 0.71, "spread": "0.25 eV (42%)"}, "reaction_energy_with_the_by_product_in_the_gas_eV": {"r²SCAN+rVV10": -1.02, "rev-vdW-DF2": -0.77, "optB88-vdW": -0.89, "HSE06-D3(BJ)": -1.1, "ωB97M-V": -1.01, "spread": "0.33 eV (32%)"}, "the_same_with_the_product_settled_to_a_lower_form_which_the_rates_do_not_use_eV": {"r²SCAN+rVV10": -1.22, "rev-vdW-DF2": -0.93, "optB88-vdW": -1.05, "HSE06-D3(BJ)": -1.31, "ωB97M-V": -1.21, "spread": "0.38 eV (31%)"}, "desorption_barrier_of_the_by_product_eV": {"r²SCAN+rVV10": 0.36, "rev-vdW-DF2": 0.33, "optB88-vdW": 0.36, "HSE06-D3(BJ)": 0.38, "ωB97M-V": 0.28, "spread": "0.10 eV (28%)"}, "vibrations": "calculated", "log10_prefactor_per_second_at_400_C": 12.4, "notes_on_the_results": {"doubts": ["An approximate top stands in for its transition state, so its rate is rough.", "Its top is a saddle that a separate search of ours found, and wasn't converged again here."]}}, "log10_rate_of_the_fastest_reaction_per_site_per_second": {"r²SCAN+rVV10": [4.2, 4.2, 4.1], "rev-vdW-DF2": [4.2, 4.2, 4.0], "optB88-vdW": [4.2, 4.2, 4.1], "HSE06-D3(BJ)": [4.2, 4.2, 4.1], "ωB97M-V": [4.2, 4.2, 4.1], "spread": [0.0, 0.0, 0.1]}, "other_reactions": [{"equation": "MoO₂Cl₂ → MoO₂Cl* + Cl*", "doubts": ["Some of these results are doubtful; see the notes after them."], "r²SCAN+rVV10": {"reaction_energy_eV": -1.87}, "notes_on_the_results": {"doubts": ["At 400 °C its product mostly falls back.", "One of its bonds parts where no saddle was located, so its saddle is that of another stage.", "Its saddle is very loose, or another motion's."]}}, {"equation": "O–H* + MoO₂Cl₂ → O–MoOCl₂(OH)*", "doubts": ["Some of these results are doubtful; see the notes after them."], "r²SCAN+rVV10": {"reaction_energy_eV": -1.96}, "notes_on_the_results": {"doubts": ["At 400 °C its product mostly falls back.", "Its reaction energy is that of a lower form of the product, to which no way was calculated."]}}], "notes_on_the_results": {"doubts": ["D3's coefficients for Mo switch near these structures, by a step of about 0.09 eV for each such atom, so HSE06-D3(BJ)'s values are less sure."]}}}, "inhibitor_on_the_clean_surfaces": {"Cu(111)": {"cell": "0.88 nm², 64 atoms before the gas, 4×4 k-points and 510 eV", "whole_molecule": {"held_by": "1 bond between its N and the face's Cu", "shortest_distances_Å": {"its N to the face's Cu": 2.07}, "bader_charge_of_the_bound_molecule_e": 0.04, "binding_energy_eV": {"r²SCAN+rVV10": -0.98, "rev-vdW-DF2": -0.78, "optB88-vdW": -0.84, "spread": "0.20 eV (20%)"}, "vibrations": "calculated", "desorption": {"log10_prefactor_per_second_at_400_C": 16.2, "log10_rate_constant_per_second": {"r²SCAN+rVV10": [8.1, 9.9, 11.1], "rev-vdW-DF2": [10.0, 11.4, 12.3], "optB88-vdW": [9.4, 11.0, 11.9], "spread": [1.9, 1.5, 1.2]}}}, "fastest_reaction_by_r²SCAN+rVV10_at_400_C": {"equation": "pyridine → C₅H₄N* + H*, by C–H scission", "doubts": ["Some of these results are doubtful; see the notes after them."], "sort": "scission of one of its C–H bonds", "lengths_at_its_top_Å": {"C–H, parting": 1.57}, "bader_charge_of_the_gas's_atoms_at_its_end_e": -0.69, "barrier_eV": {"r²SCAN+rVV10": 1.07, "rev-vdW-DF2": 1.16, "optB88-vdW": 1.27, "spread": "0.20 eV (19%)"}, "top_eV": {"r²SCAN+rVV10": 0.09, "rev-vdW-DF2": 0.39, "optB88-vdW": 0.43, "spread": "0.34 eV"}, "reaction_energy_eV": {"r²SCAN+rVV10": -0.76, "rev-vdW-DF2": -0.35, "optB88-vdW": -0.32, "spread": "0.44 eV (58%)"}, "vibrations": "calculated", "log10_prefactor_per_second_at_400_C": 12.7, "notes_on_the_results": {"doubts": ["By r²SCAN+rVV10 at 400 °C its H could return within a second, so its rate holds only if that H is carried off."]}}, "log10_rate_of_the_fastest_reaction_per_site_per_second": {"r²SCAN+rVV10": [1.2, 1.3, 1.4], "rev-vdW-DF2": [-1.6, -0.9, -0.4], "optB88-vdW": [-2.0, -1.2, -0.7], "spread": [3.2, 2.5, 2.1]}}, "HfO₂": {"cell": "1.19 nm², 105 atoms before the gas, 1×1 k-points and 540 eV", "whole_molecule": {"held_by": "1 bond between its N and the face's Hf", "shortest_distances_Å": {"its N to the face's Hf": 2.52}, "bader_charge_of_the_bound_molecule_e": 0.04, "binding_energy_eV": {"r²SCAN+rVV10": -1.37, "rev-vdW-DF2": -1.19, "optB88-vdW": -1.4, "HSE06-D3(BJ)": -1.48, "ωB97M-V": -1.47, "spread": "0.29 eV (21%)"}, "vibrations": "calculated", "desorption": {"log10_prefactor_per_second_at_400_C": 16.8, "log10_rate_constant_per_second": {"r²SCAN+rVV10": [5.1, 7.7, 9.3], "rev-vdW-DF2": [6.8, 9.0, 10.4], "optB88-vdW": [4.7, 7.5, 9.1], "HSE06-D3(BJ)": [4.0, 6.9, 8.6], "ωB97M-V": [4.1, 7.0, 8.7], "spread": [2.8, 2.1, 1.8]}}}, "reactions": "None was found, of the sorts that are searched."}}, "inhibitor_layers": {"Cu(111)": {"form": "a layer of C₅H₄N from pyridine, held by N–Cu and C–Cu bonds (pyridine → C₅H₄N* + ½ H₂)", "molecules_in_the_cell": 7, "molecules_per_nm2": 4.7, "height_Å": 5.3, "bonds_to_the_face": {"C–Cu": {"for_each_molecule": 1.7, "mean_Å": 2.06}, "N–Cu": {"for_each_molecule": 1.0, "mean_Å": 2.0}}, "share_of_the_face_hidden_from_above": 0.95, "widest_opening_from_above_Å": 1.0, "widest_opening_with_one_missing_Å": 2.7, "energy_of_adding_the_first_eV": {"r²SCAN+rVV10": -0.44, "rev-vdW-DF2": -0.2, "optB88-vdW": -0.22, "spread": "0.24 eV (55%)"}, "loss_by_H₂": {"equation": "C₅H₄N* + H₂ → pyridine + H*", "top_eV": {"r²SCAN+rVV10": 0.7, "rev-vdW-DF2": 0.84, "optB88-vdW": 0.93, "spread": "0.23 eV (33%)"}, "reaction_energy_with_the_by_product_in_the_gas_eV": {"r²SCAN+rVV10": -0.02, "rev-vdW-DF2": -0.15, "optB88-vdW": 0.01, "spread": "0.16 eV"}, "vibrations": "calculated", "log10_rate_per_molecule_per_second": {"r²SCAN+rVV10": [-2.4, -0.9, 0.0], "rev-vdW-DF2": [-3.7, -2.0, -0.9], "optB88-vdW": [-4.6, -2.7, -1.4], "spread": [2.2, 1.8, 1.4]}, "notes_on_the_results": {"doubts": ["This is of H₂'s binding. No bound state of the whole molecule was found."]}}, "notes_on_the_results": {"doubts": ["At 200 °C, with the inhibitor at 100 Pa and what it gives off at 0.1 Pa, this layer's free energy is about 0.8 eV a cell above that of a layer of 2 molecules, by r²SCAN+rVV10 and a lone molecule's thermal terms. So it would fill only with more of the inhibitor, or less of that gas."]}}, "HfO₂": {"form": "a layer of whole pyridine molecules (pyridine → pyridine*)", "doubts": ["Some of these results are doubtful; see the notes after them."], "molecules_in_the_cell": 2, "molecules_per_nm2": 1.7, "height_Å": 3.2, "bonds_to_the_face": {"N–Hf": {"for_each_molecule": 1.0, "mean_Å": 2.47}}, "share_of_the_face_hidden_from_above": 0.38, "widest_opening_from_above_Å": 7.4, "widest_opening_with_one_missing_Å": 9.1, "face's_protons_left_in_the_cell": {"O–H": 8}, "energy_of_adding_the_first_eV": {"r²SCAN+rVV10": -1.37, "rev-vdW-DF2": -1.19, "optB88-vdW": -1.4, "HSE06-D3(BJ)": -1.48, "ωB97M-V": -1.47, "spread": "0.29 eV (21%)"}, "notes_on_the_results": {"doubts": ["By r²SCAN+rVV10 this form wouldn't be taken up in 100 s at 100 Pa and then stay for a second, between 100 and 300 °C, so the layer may not form.", "The layer that we call full hides 38% of the face, not counting the face's own groups, and has an opening 7.4 Å wide. One more molecule can be added, and only our criterion on its energy stops the layer there."]}}}, "precursor_on_a_full_layer": {"Cu(111)": {"note": "These take the layer as given, though r²SCAN+rVV10 doesn't show it to stay at 400 or 550 °C.", "cell": "1.48 nm², with 178 atoms in the slab and its layer, 2×2 k-points and a cutoff of 540 eV", "doubts": ["Some of these results are doubtful; see the notes after them."], "not_searched": ["The products of a reaction in which its Mo–Cl bond parts didn't keep their bonds as DFT relaxed them."], "whole_molecule": {"held_by": "the charge that it has traded with the surface, with no bond or hydrogen bond, going by distances", "shortest_distances_Å": {"its Mo to an inhibitor's H": 2.9}, "height_of_its_Mo_above_the_undisturbed_layer's_highest_heavy_atom_Å": 2.3, "bader_charge_of_the_bound_molecule_e": -0.72, "binding_energy_eV": {"r²SCAN+rVV10": -1.24, "rev-vdW-DF2": -1.04, "optB88-vdW": -1.23, "spread": "0.20 eV (16%)"}, "vibrations": "estimated", "desorption": {"log10_prefactor_per_second_at_400_C": 16.4, "log10_rate_constant_per_second": {"r²SCAN+rVV10": [5.8, 8.2, 9.7], "rev-vdW-DF2": [7.8, 9.8, 10.9], "optB88-vdW": [5.9, 8.3, 9.8], "spread": [2.0, 1.6, 1.2]}}}, "fastest_reaction_by_r²SCAN+rVV10_at_400_C": {"equation": "MoO₂Cl₂ → MoO₂Cl* + Cl*", "doubts": ["Some of these results are doubtful; see the notes after them."], "sort": "scission of its Mo–Cl bond", "lengths_at_its_top_Å": {"Mo–Cl, parting": 3.26}, "barrier_eV": {"r²SCAN+rVV10": 1.63, "rev-vdW-DF2": 1.81, "optB88-vdW": 1.86, "spread": "0.23 eV (14%)"}, "top_eV": {"r²SCAN+rVV10": 0.39, "rev-vdW-DF2": 0.77, "optB88-vdW": 0.63, "spread": "0.38 eV (97%)"}, "reaction_energy_eV": {"r²SCAN+rVV10": -0.7, "rev-vdW-DF2": -0.31, "optB88-vdW": -0.46, "spread": "0.39 eV (56%)"}, "vibrations": "from the clean face and estimated", "log10_prefactor_per_second_at_400_C": 12.2, "notes_on_the_results": {"doubts": ["By r²SCAN+rVV10 at 400 °C its product mostly falls back, so its rate rests on the assumed further step, and would be higher if that is quicker.", "The search moved inhibitors by up to 2.0 Å across the face, and the energies include that. No barrier to those moves was calculated, so the layer may block more than this shows."]}}, "log10_rate_of_the_fastest_reaction_per_site_per_second": {"r²SCAN+rVV10": [-6.9, -8.2, -9.0], "rev-vdW-DF2": [-10.6, -11.1, -11.4], "optB88-vdW": [-9.2, -10.0, -10.5], "spread": [3.7, 2.9, 2.4]}, "notes_on_the_results": {"doubts": ["The bound precursor is partly or wholly an ion, with no bond to the face or the layer. Such ions repel, so this binding holds only for about one to a cell, and doesn't show that they would fill the sites. No hybrid checked that transfer of charge, which semilocal functionals tend to overstate."]}}, "HfO₂": "It wasn't calculated, since this layer isn't shown to stay at any of these temperatures, by any of the methods."}, "precursor_on_a_layer_with_one_molecule_missing": {"Cu(111)": {"note": "These take the layer as given, though r²SCAN+rVV10 doesn't show it to stay at 400 or 550 °C.", "cell": "1.48 nm², with 168 atoms in the slab and its layer, 2×2 k-points and a cutoff of 540 eV", "doubts": ["Some of these results are doubtful; see the notes after them."], "not_searched": ["No further reaction was searched, since in the learned potential the precursor reacts freely with the face itself."], "whole_molecule": {"held_by": "bonding of its Mo to the face's Cu, bonding of its O to the face's Cu and bonding of its Cl to the face's Cu", "shortest_distances_Å": {"its O to the face's Cu": 2.04, "its Mo to the face's Cu": 2.56}, "height_of_its_Mo_above_the_undisturbed_layer's_highest_heavy_atom_Å": -2.0, "bader_charge_of_the_bound_molecule_e": -1.09, "binding_energy_eV": {"r²SCAN+rVV10": -1.65, "rev-vdW-DF2": -1.09, "optB88-vdW": -1.28, "spread": "0.56 eV (34%)"}, "vibrations": "estimated", "desorption": {"log10_prefactor_per_second_at_400_C": 17.4, "log10_rate_constant_per_second": {"r²SCAN+rVV10": [2.2, 5.6, 7.7], "rev-vdW-DF2": [7.6, 9.8, 11.2], "optB88-vdW": [5.7, 8.4, 10.0], "spread": [5.4, 4.2, 3.5]}}}, "fastest_reaction_by_r²SCAN+rVV10_at_400_C": {"equation": "MoO₂Cl₂ → MoO₂Cl* + Cl*", "doubts": ["Some of these results are doubtful; see the notes after them."], "sort": "a reaction in which its Mo–Cl bond parts", "lengths_at_its_top_Å": {"Mo–Cl, parting": 3.48}, "barrier_eV": {"r²SCAN+rVV10": 0.3, "rev-vdW-DF2": 0.37, "optB88-vdW": 0.41, "spread": "0.11 eV (37%)"}, "top_eV": {"r²SCAN+rVV10": -1.36, "rev-vdW-DF2": -0.73, "optB88-vdW": -0.88, "spread": "0.63 eV (46%)"}, "reaction_energy_eV": {"r²SCAN+rVV10": -2.0, "rev-vdW-DF2": -1.33, "optB88-vdW": -1.57, "spread": "0.67 eV (34%)"}, "vibrations": "from the clean face and estimated", "log10_prefactor_per_second_at_400_C": 13.2, "notes_on_the_results": {"doubts": ["By r²SCAN+rVV10 at 400 °C its product mostly falls back, so its rate rests on the assumed further step, and would be higher if that is quicker, as when its parts move apart on the metal or one of them desorbs.", "The search moved inhibitors by up to 2.1 Å across the face, and the energies include that. No barrier to those moves was calculated, so the layer may block more than this shows."]}}, "log10_rate_of_the_fastest_reaction_per_site_per_second": {"r²SCAN+rVV10": [3.5, 1.5, -1.1], "rev-vdW-DF2": [-0.9, -3.5, -5.2], "optB88-vdW": [1.4, -1.8, -3.7], "spread": [4.4, 5.0, 4.1]}, "notes_on_the_results": {"doubts": ["The search moved inhibitors by up to 2.1 Å across the face, and the energies include that. No barrier to those moves was calculated, so the layer may block more than this shows."]}}, "HfO₂": "It wasn't calculated, since this layer isn't shown to stay at any of these temperatures, by any of the methods."}, "comparison": {"about": "These are calculated steps on ideal slabs, and no forecast of whether or where a film grows, even where the methods agree. A rule that we built on such steps called 22 of 50 published cases of selective deposition rightly (44%), where always saying “no selectivity” gets 25. What follows comes from the same states as the rates above. The precursor's uptake is how often an empty site gains it for at least a second. Where the bound molecule stays that long, every collision is assumed to count, less any that a calculated saddle before that state turns back. Otherwise it's the collisions times the chance of its likeliest reaction that leaves its central atom there. It has a range where a product can fall back or carry that atom off, or where the whole molecule, if it ignored its neighbours, would fill most sites but leaves within a second, as the further step that uses that state up takes a second or no time. Where r²SCAN+rVV10 has a by-product leave within that second, its calculated exit is the further step, and gives no range. By our own criterion the inhibitor stays where a lone molecule takes the layer's form within 100 s at 100 Pa, and then can't return to the gas within a second. A form that loses an H to a metal, or an acidic one to a bare metallic nitride's N or a metal's adsorbed O (whose hop to the metal is assumed), stays instead unless it's over 0.2 eV uphill in free energy, with that H adsorbed or gone as H₂ at 0.1 Pa, and always where we lack the H's energy. The layer is then taken to be complete, unless heat removes one of its molecules, or takes one over the top of a scission on a metal (other than a β hydrogen's), within a second, which may only thin it, and the precursor then has no rate. Nor has it where a form that wouldn't last crosses such a top, or loses one of two fragments other than H, sooner than it returns to the gas. Otherwise, where no form stays the surface is taken to be clean, though a few molecules may still break there, and where only another form does, whose layer wasn't calculated, the precursor has no rate. A layer is full by our own cut-off on what a further molecule gains, and a missing molecule's site is as it was before the inhibitor came. Further bonds, cross-links and reactions of a molecule's leftover ligands are left out, and only a few sorts of loss were searched. A form that has given off a by-product is assumed not to return, though on a hydroxylated oxide it might, by taking a neighbouring OH's proton.", "the_inhibitor's_fate": {"Cu(111)": {"note": "These leave out its decomposition, which has no calculated rate.", "r²SCAN+rVV10": ["stays only if its by-product can't return", "doesn't stay", "doesn't stay"], "rev-vdW-DF2": ["doesn't stay", "doesn't stay", "doesn't stay"], "optB88-vdW": ["doesn't stay", "doesn't stay", "doesn't stay"]}, "HfO₂": {"r²SCAN+rVV10": ["doesn't stay", "doesn't stay", "doesn't stay"], "rev-vdW-DF2": ["doesn't stay", "doesn't stay", "doesn't stay"], "optB88-vdW": ["doesn't stay", "doesn't stay", "doesn't stay"], "HSE06-D3(BJ)": ["doesn't stay", "doesn't stay", "doesn't stay"], "ωB97M-V": ["doesn't stay", "doesn't stay", "doesn't stay"]}}, "log10_of_the_precursor's_uptake_on_Cu(111)_over_that_on_HfO₂": {"without the inhibitor": {"r²SCAN+rVV10": [-0.1, "-3.3 to 0.0", "-5.7 to 0.0"], "rev-vdW-DF2": ["-6.0 to 0.0", "-8.4 to -0.1", "-9.8 to -0.4"], "optB88-vdW": ["-5.7 to 0.0", "-8.2 to -0.1", "-9.7 to -0.3"], "spread": [5.9, 5.1, 4.1]}}, "at_400_C": {"the inhibitor": "By r²SCAN+rVV10, on Cu(111) the inhibitor doesn't stay, and on HfO₂ it doesn't stay.", "without the inhibitor": "By r²SCAN+rVV10, on Cu(111) the precursor is taken up by reacting (MoO₂Cl₂ → MoO₂Cl* + Cl* (one of its paths)), at about 10^1 s⁻¹, or at about 10^4 s⁻¹ if that product, which can fall back, is used up at once. On HfO₂ the precursor is taken up by reacting (O–H* + MoO₂Cl₂ → O–MoO₂Cl* + HCl), at very roughly 10^4 s⁻¹. On HfO₂ the top is approximate, so the rate is rough. Its calculated uptake is left undecided between the two by all 3 methods. It's over 1 s⁻¹ on both by r²SCAN+rVV10."}}}